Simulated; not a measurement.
{"formula": "CsIn2MoF8", "space_group": "P-1", "property": "magnetic ground state among collinear orders", "method": {"name": "r²SCAN+U (U = 2.7 eV on Mo)", "program": "dft", "known_error": "On oxides and halides with a U in our tests, it told rightly whether a magnet has a net moment or is an antiferromagnet in 158 of 184, missed measured ordered moments by 0.3 μB on average, and gave an order to 10 of 11 that really have none. Its competing phases and elements may have used any of our builds. Put on one zero, their energies agreed within 0.13 meV per atom in nine of ten, but about one magnetic run in fifty ended in another state."}, "notes": ["The moments are spins alone, and a site's is that within a sphere whose radius is about 0.4 of its atom's shortest bond. That holds only a third to three quarters of a 4d or 5d ion's spin.", "A label such as F3 counts that element's sites, in the structure's order.", "The gap in r²SCAN+U may be too narrow, but a U on Mo or W can also open a gap in a crystal that is really a metal."], "caution": "Some of these results are doubtful; see the notes after them.", "values": {"magnetic_order": "antiferromagnetic", "kind_of_order_is_decided_in_this_method": true, "net_moment_μB_per_formula_unit": 0.0, "site_moments_μB": {"Mo": [1.75, -1.75], "F3": [0.03, -0.03]}, "list_of_orders": [{"order": "the ground state's order (spins opposed in all of the Mo–Mo pairs at 5.10 Å, none at 5.83 Å and all at 8.39 Å)", "energy_meV_per_magnetic_atom": -0.6}, {"order": "spins opposed in all of the Mo–Mo pairs at 5.10 Å, none at 5.83 Å and none at 8.39 Å", "energy_meV_per_magnetic_atom": -0.6}, {"order": "spins opposed in all of the Mo–Mo pairs at 5.10 Å, all at 5.83 Å and none at 8.39 Å", "energy_meV_per_magnetic_atom": -0.5}, {"order": "spins opposed in all of the Mo–Mo pairs at 5.10 Å, all at 5.83 Å and all at 8.39 Å", "energy_meV_per_magnetic_atom": -0.5}, {"order": "parallel spins", "energy_meV_per_magnetic_atom": 0}]}, "structure": {"cell": {"a": 5.104, "b": 5.831, "c": 8.388, "alpha": 80.48, "beta": 86.92, "gamma": 77.93}, "sites": [["Cs", "1a", 0, 0, 0], ["In", "2i", 0.4145, 0.3998, 0.6448], ["Mo", "1b", 0, 0, 0.5], ["F", "2i", 0.0662, 0.2546, 0.6324], ["F", "2i", 0.1358, 0.7305, 0.688], ["F", "2i", 0.3574, 0.9648, 0.3712], ["F", "2i", 0.4424, 0.2984, 0.8813]], "relaxed_in": "r²SCAN+U (U = 2.7 eV on Mo)", "starting_structure": "a calculated one from the Alexandria database"}, "ground_state": {"method": "r²SCAN+U", "program": "dft", "energy_above_hull_meV_per_atom": 64}, "notes_on_the_results": {"notes": ["By their coarse meshes of k-points, the list's energies can be several meV off.", "The lowest orders that were compared lie within 1 meV per magnetic atom of each other, so in this method the crystal would order only below about 10 K, if at all, unless other pairs of spins couple more strongly.", "The lowest calculated mixture of competing phases rests on the fitted energy of Mo, with which that metal's compounds are usually off by 0.1 eV for each of its atoms, and seldom by over 0.3. Alloys and other metal-rich compounds of Mo are left out in r²SCAN+U, and one of them might lower the mixture.", "Spins are opposed in all of the Mo–Mo pairs at 5.10 Å and in none at 5.83 Å. The spins form alternating (101) layers, 4.3 Å apart.", "This is the lowest state found from nine collinear starts. The list's distances and energies, per Mo, are from rougher runs with fewer k-points, on the structure relaxed from parallel spins. With the full k-points, and relaxed only where that promised a gain, this state lies 0.6 meV per Mo below parallel spins. Relaxing this order promised next to no gain, so its structure is the one to which the parallel start relaxed. The list leaves out further states, from 0.0 up."]}}